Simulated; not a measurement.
{"formula": "CsCu2AuS2", "space_group": "C2/m", "property": "effective masses", "method": {"name": "r²SCAN+rVV10 without spin–orbit coupling or phonons, as the bare bands' conductivity masses, averaged over each edge's carriers at 300 K", "program": "The DFT code and BoltzTraP2 26.3.1", "known_error": "In our tests against HSE06 with spin–orbit coupling, r²SCAN's mean masses were 8% off for the electrons of 12 semiconductors and 13% off for the holes of nine, which were mostly too light."}, "notes": ["A carrier's mass is the harmonic mean over directions.", "The distance to the next band is the least at one k-point, among the states within 0.1 eV of the edge.", "Spin–orbit coupling on its heavy atoms can change the masses markedly.", "Coordinates of k are in the reciprocal axes of the conventional cell.", "The remaining notes are on the crystal's structure and ground state.", "r²SCAN+rVV10 puts Cu's and Ag's filled d levels too high, so such a compound's gap is typically 0.6 to 1.1 eV too narrow, and can close."], "structure": {"cell": {"a": 9.903, "b": 5.308, "c": 6.088, "beta": 89.97}, "sites": [["Cs", "2a", 0, 0, 0], ["Cu", "4f", 0.25, 0.25, 0.5], ["Au", "2d", 0, 0.5, 0.5], ["S", "4i", 0.3213, 0, 0.7539]], "relaxed_in": "r²SCAN+rVV10", "starting_structure": "a calculated one from the Open Quantum Materials Database"}, "values": {"electron_mass_mₑ": 0.41, "electron_masses_by_direction_mₑ": {"at 15° from the normal to the bc plane": 0.27, "along b": 0.48, "at 15° from c": 0.67}, "electron_density_of_states_mass_mₑ": 0.85, "effective_density_of_conduction_states_at_300_K_per_cm3": 2e+19, "conduction_bottom_at": "zone-boundary point k = (0.5, 0.5, 0)", "distance_to_the_next_conduction_band_eV": 1.39, "hole_mass_mₑ": 0.69, "hole_masses_by_direction_mₑ": {"along b": 0.39, "at 6° from the normal to the bc plane": 0.81, "at 6° from c": 1.7}, "hole_density_of_states_mass_mₑ": 0.76, "effective_density_of_valence_states_at_300_K_per_cm3": 1.7e+19, "valence_top_at": "zone-boundary point k = (0, 0, 0.5)", "distance_to_the_next_valence_band_eV": 0.09}, "ground_state": {"method": "r²SCAN+rVV10", "program": "dft", "energy_above_hull_meV_per_atom": 29, "magnetic_order": "none"}, "run_times": {"this_property": ["r²SCAN+rVV10 single point with band energies (6 atoms, 60 k-points, bands at 112 k-points): 13 s on 4 vCPUs (Intel Xeon).", "r²SCAN+rVV10 single point with band energies, 4 runs (6 atoms, 60 k-points): from 8 s (bands at 296 k-points) to 12 s (bands at 320 k-points) on 16 vCPUs (Intel Xeon), summing to 43 s.", "BoltzTraP2, band interpolation and Boltzmann transport (6 atoms, 3 bands, 626 irreducible k-points): 10 s on 4 vCPUs (AMD EPYC).", "Together these used 13 vCPU-minutes."]}}